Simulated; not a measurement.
{"material": "I4/mcm CuAl₂(101) on P6₃/mmc MnAs(10-10)", "family": "joints between two conductors", "design": {"substrate": "MnAs", "film": "CuAl2", "fit": 1}, "method": "One abrupt interface between two stoichiometric slabs in vacuum, at 0 K, with the film strained to the substrate. Indices are on the axes of each space group's standard setting. Each crystal was relaxed beforehand in r²SCAN+rVV10 in VASP. The learned potential PET-MAD ranked its faces and endings, and with D3 chose the arrangement, and but for magnetic metals and some other magnets set the film's thinning and inner displacements and each slab's far face, which DFT holds as they are. r²SCAN+rVV10 in our DFT code (PAW, 480 eV, dipole correction) relaxed up to 6 Å on each side of the interface, and the same atoms of each slab alone, for up to three pairs of endings. The values are those of the pair with the highest work of separation less the cost of its two cuts, which is the potential's less what the bare slabs gain in DFT.", "check_against_measurements": {"summary": "The works were compared with published values for 30 pairs. The 6 pairs of solid elements, whose values rest on estimated surface energies, were 0.27 J/m² off (root mean square), but the 24 of a metal on a carbide, nitride or boride, mostly measured as liquid drops and then raised by 28% (the median by which the solid metals' calculated surface energies exceed their liquids' measured surface tensions), were 1.3 J/m² too high on average, and their differences hardly beat predicting none (1.15 against 1.26 J/m²). The work functions of 41 faces, nearly all of elements, were 0.31 eV off, and 0.11 eV too low on average. Works between other compounds, and the distance, are unchecked. About a fifth of the library was added after this comparison: most of its magnets, ordered alloys and semimetals, every crystal of over 24 atoms, and those with Pr, Nd or a noble gas.", "properties": {"work of separation": {"bar": "missed, with an error in a change of 1.18 J/m², against a bar of 0.45 and 1.44 for predicting no change", "least_change_taken_as_resolved": "1.45 J/m²"}, "contact potential": {"bar": "missed, with an error in a change of 0.41 eV, against a bar of 0.30 and 0.82 for predicting no change", "least_change_taken_as_resolved": "0.45 eV"}}}, "warnings": ["r²SCAN often makes a magnetic metal's moments too large, as it may MnAs's.", "Nothing tests how far the two crystals would react in time, or whether this interface could be grown. Other faces, endings or oxygen contents can give very different values."], "caution": "Some of these results are doubtful; see the notes after them.", "substrate": {"formula": "MnAs", "space_group": "P6_3/mmc", "lattice_lengths_A": [3.736, 3.736, 5.686], "face": "(10-10)", "cells_in_the_ending": 1, "outer_planes_before_relaxing": "As, Mn₂ at 1.1 Å, As at 2.2 Å", "on_the_relaxed_bare_face": "each element's outermost atom lies at a depth of 0.0 Å for As and 1.1 Å for Mn", "bare_work_function_eV": 4.91}, "film": {"formula": "CuAl2", "space_group": "I4/mcm", "lattice_lengths_A": [5.99, 5.99, 4.791], "face": "(101)", "cells_in_the_ending": 1, "outer_planes_before_relaxing": "Al, Cu at 0.3 Å, Al at 0.7 Å, Al at 1.9 Å", "on_the_relaxed_bare_face": "each element's outermost atom lies at a depth of 0.0 Å for Al and 0.2 Å for Cu", "note": "The lattice lengths are the unstrained crystal's, and the bare levels the strained film's.", "bare_work_function_eV": 4.66}, "fit": "4 cells of CuAl₂(101) on 4 of MnAs(10-10), with [1-3-1] along [2-42-3], in 85.0 Å² and 148 atoms; the film is strained by −3.3% and −4.4% in the plane and +4.5% along its normal", "values": {"work_of_separation_J_per_m2": 1.52, "shortest_distance_across_A": 2.32, "contact_potential_eV": -0.25}, "standard_errors": {}, "definitions": {"work_of_separation_J_per_m2": "The energy to part the interface into two relaxed slabs, with the film still strained.", "shortest_distance_across_A": "The shortest distance between an atom of the substrate and one of the film.", "contact_potential_eV": "The film's work function less the substrate's, on the bare faces that join."}, "search": ["the learned potential PET-MAD, with D3's dispersion, relaxed 32 placings, and has a work of separation of 2.27 J/m² for this one", "MnAs ends, before relaxing and in one cell of its face, in As, Mn₂ at 1.1 Å, As at 2.2 Å", "CuAl₂ ends, before relaxing and in one cell of its face, in Al, Cu at 0.3 Å, Al at 0.7 Å, Al at 1.9 Å", "the potential has no spin, and was given V in place of Mn", "in the search, magnetic MnAs kept its bulk's structure throughout"], "other_endings": [], "bonding": "shortest distance across 2.32 Å (Cu–As, the film's atom first); contacts within 1.17 times their covalent radii and 0.7 Å of both atoms' shortest: Cu–As 4.7 per nm² at 2.32–2.62 Å, Al–As 8.2 per nm² at 2.48–2.73 Å, Al–Mn 12.9 per nm² at 2.68–3.03 Å, Cu–Mn 3.5 per nm² at 2.82–3.05 Å", "magnetism": ["bulk MnAs is ferromagnetic, with 3.8 µB on Mn and 3.6 µB for each formula unit, which came lowest from 6 collinear starts in VASP's r²SCAN before it was relaxed, by 61 meV for each magnetic atom; longer and non-collinear orders weren't tried, and the real crystal's may differ", "in our DFT code's spheres, which differ from VASP's, its magnetic atoms nearest the interface have 3.5 to 3.8 µB on Mn, against 3.8 µB on Mn at the bare face; inside the slab they have 3.7 µB on Mn", "with spins started as in the bulk, the joined cell has 117.5 µB, and its parts 118.9"], "moments_of_the_structures_atoms_bohr_magnetons": [-0.25, 3.88, 3.88, -0.16, -0.18, 3.69, 3.69, -0.17, -0.16, 3.62, 3.69, -0.17, -0.16, 3.51, 3.61, -0.06, -0.25, 3.87, 3.88, -0.16, -0.18, 3.69, 3.69, -0.16, -0.16, 3.64, 3.61, -0.17, -0.12, 3.64, 3.77, -0.05, -0.25, 3.88, 3.87, -0.16, -0.18, 3.7, 3.7, -0.17, -0.16, 3.7, 3.65, -0.16, -0.17, 3.78, 3.65, -0.07, -0.25, 3.88, 3.88, -0.16, -0.18, 3.69, 3.69, -0.16, -0.17, 3.66, 3.66, -0.17, -0.15, 3.61, 3.51, -0.05, 0.0, 0.0, -0.0, 0.0, -0.0, 0.0, 0.0, -0.0, -0.0, 0.0, -0.0, -0.0, -0.0, 0.0, -0.0, 0.0, -0.0, -0.0, -0.03, 0.01, -0.0, 0.0, 0.0, 0.0, 0.0, 0.0, 0.0, 0.0, 0.0, 0.0, 0.0, 0.0, -0.0, 0.0, -0.0, -0.0, -0.0, 0.0, -0.0, 0.01, 0.01, -0.05, -0.0, -0.0, 0.0, -0.0, -0.0, -0.0, -0.0, -0.0, -0.0, -0.0, 0.0, 0.0, 0.0, 0.0, -0.0, 0.0, 0.0, 0.0, 0.01, 0.01, 0.0, -0.0, -0.0, 0.0, 0.0, -0.0, -0.0, -0.0, 0.0, -0.0, 0.0, 0.0, -0.0, 0.0, 0.0, -0.0, -0.0, 0.0, 0.0, 0.0, 0.0, -0.02], "structure": {"cell_A": [[7.472, 5.686, 0.0], [-7.472, 5.686, 0.0], [0.0, 0.0, 40.32]], "symbols": "As Mn Mn As As Mn Mn As As Mn Mn As As Mn Mn As As Mn Mn As As Mn Mn As As Mn Mn As As Mn Mn As As Mn Mn As As Mn Mn As As Mn Mn As As Mn Mn As As Mn Mn As As Mn Mn As As Mn Mn As As Mn Mn As Al Cu Al Al Cu Al Al Cu Al Al Cu Al Al Cu Al Al Cu Al Al Cu Al Al Cu Al Al Cu Al Al Cu Al Al Cu Al Al Cu Al Al Cu Al Al Cu Al Al Cu Al Al Cu Al Al Cu Al Al Cu Al Al Cu Al Al Cu Al Al Cu Al Al Cu Al Al Cu Al Al Cu Al Al Cu Al Al Cu Al Al Cu Al Al Cu Al", "substrate_atoms": 64, "positions_from_the_learned_potential_A": [[-3.74, 7.11, 7.41], [-1.87, 5.69, 8.49], [-1.87, 8.53, 8.49], [-0.0, 9.95, 9.57], [-1.87, 7.11, 10.65], [-3.74, 5.69, 11.72], [-3.74, 8.53, 11.72], [5.6, 4.26, 12.8], [-3.74, 7.11, 13.88], [-1.87, 5.69, 14.96], [-1.87, 8.53, 14.96], [-0.0, 9.95, 16.04], [-1.87, 7.11, 17.12], [-3.74, 5.69, 18.2], [3.74, 2.84, 18.2], [5.6, 4.26, 19.27], [0.0, 1.42, 7.41], [-5.6, 5.69, 8.49], [1.87, 2.84, 8.49], [3.74, 4.26, 9.57], [-5.6, 7.11, 10.65], [-7.47, 5.69, 11.72], [0.0, 2.84, 11.72], [1.87, 4.26, 12.8], [0.0, 1.42, 13.88], [-5.6, 5.69, 14.96], [1.87, 2.84, 14.96], [3.74, 4.26, 16.04], [-5.6, 7.11, 17.12], [0.0, 0.0, 18.2], [0.0, 2.84, 18.2], [1.87, 4.26, 19.27], [0.0, 7.11, 7.41], [1.87, 5.69, 8.49], [1.87, 8.53, 8.49], [-3.74, 4.26, 9.57], [1.87, 7.11, 10.65], [0.0, 5.69, 11.72], [0.0, 8.53, 11.72], [1.87, 9.95, 12.8], [0.0, 7.11, 13.88], [1.87, 5.69, 14.96], [1.87, 8.53, 14.96], [-3.74, 4.26, 16.04], [1.87, 7.11, 17.12], [0.0, 5.69, 18.2], [0.0, 8.53, 18.2], [1.87, 9.95, 19.27], [3.74, 7.11, 7.41], [5.6, 5.69, 8.49], [-1.87, 2.84, 8.49], [-0.0, 4.26, 9.57], [-1.87, 1.42, 10.65], [3.74, 5.69, 11.72], [-3.74, 2.84, 11.72], [-1.87, 4.26, 12.8], [3.74, 7.11, 13.88], [5.6, 5.69, 14.96], [-1.87, 2.84, 14.96], [-0.0, 4.26, 16.04], [-1.87, 1.42, 17.12], [3.74, 5.69, 18.2], [-3.74, 2.84, 18.2], [-1.87, 4.26, 19.27], [-5.12, 4.75, 32.91], [-7.34, 5.7, 32.75], [-0.24, 9.01, 32.5], [1.95, 8.15, 31.08], [-0.18, 1.47, 30.71], [-6.2, 5.22, 30.42], [-0.15, 9.08, 29.06], [1.28, 7.11, 28.76], [6.6, 6.12, 28.49], [-6.22, 5.22, 27.12], [0.98, 8.49, 26.82], [-1.32, 9.37, 26.52], [6.6, 6.14, 25.19], [0.58, 9.84, 24.91], [0.28, 7.42, 24.6], [-1.36, 9.37, 23.38], [0.19, 11.22, 23.0], [1.57, 8.99, 22.69], [-0.06, 7.22, 20.63], [-0.12, 1.16, 20.86], [-0.02, 10.03, 20.88], [-1.39, 1.91, 32.91], [-3.6, 2.85, 32.75], [3.49, 6.16, 32.5], [5.68, 5.3, 31.08], [-3.92, 4.31, 30.71], [-2.47, 2.38, 30.42], [3.58, 6.24, 29.06], [5.02, 4.26, 28.76], [2.87, 8.96, 28.49], [-2.48, 2.37, 27.12], [4.71, 5.65, 26.82], [2.42, 6.53, 26.52], [2.89, 8.99, 25.15], [4.31, 7.03, 24.86], [3.97, 4.62, 24.63], [2.43, 6.53, 23.25], [-3.51, 2.71, 22.85], [5.41, 6.38, 22.6], [3.84, 4.69, 21.24], [-3.83, 4.1, 20.84], [3.56, 7.27, 20.56], [0.48, 6.17, 32.91], [-1.73, 7.12, 32.75], [-2.11, 4.74, 32.5], [0.08, 3.88, 31.08], [-2.05, 8.57, 30.71], [-0.6, 6.64, 30.42], [-2.02, 4.82, 29.06], [-0.58, 2.84, 28.76], [-2.74, 7.54, 28.49], [-0.61, 6.64, 27.12], [-0.89, 4.23, 26.82], [-3.19, 5.11, 26.52], [-2.74, 7.56, 25.15], [-1.33, 5.59, 24.83], [-1.54, 3.15, 24.53], [-3.11, 5.08, 23.14], [-1.62, 6.99, 22.78], [-0.16, 5.05, 22.62], [-1.48, 3.09, 21.42], [-2.04, 8.57, 21.09], [-3.0, 6.5, 20.54], [4.22, 3.33, 32.91], [2.0, 4.28, 32.75], [1.62, 1.9, 32.5], [-3.66, 6.73, 31.08], [1.69, 5.73, 30.71], [3.14, 3.8, 30.42], [1.72, 1.97, 29.06], [-4.32, 5.68, 28.76], [1.0, 4.69, 28.49], [3.12, 3.79, 27.12], [-4.63, 7.07, 26.82], [0.55, 2.26, 26.52], [0.97, 4.72, 25.17], [2.41, 2.74, 24.87], [-5.27, 5.99, 24.57], [0.58, 2.3, 23.07], [2.09, 4.19, 22.95], [-3.9, 8.02, 22.68], [-5.3, 5.9, 21.8], [1.66, 5.7, 21.04], [1.9, 1.64, 19.67]], "relaxed_positions_A": [[-3.74, 7.11, 7.41], [-1.87, 5.69, 8.49], [-1.87, 8.53, 8.49], [0.0, 9.95, 9.57], [-1.87, 7.11, 10.65], [-3.74, 5.69, 11.72], [-3.74, 8.53, 11.72], [5.6, 4.26, 12.8], [-3.74, 7.11, 13.88], [-1.86, 5.67, 14.93], [-1.86, 8.53, 14.97], [-0.0, 9.97, 16.04], [-1.81, 7.02, 17.08], [-3.81, 5.68, 18.0], [3.9, 2.8, 18.06], [5.53, 4.41, 19.11], [0.0, 1.42, 7.41], [-5.6, 5.69, 8.49], [1.87, 2.84, 8.49], [3.74, 4.26, 9.57], [-5.6, 7.11, 10.65], [-7.47, 5.69, 11.72], [0.0, 2.84, 11.72], [1.87, 4.26, 12.8], [0.0, 1.42, 13.88], [-5.61, 5.67, 14.94], [1.86, 2.87, 14.93], [3.74, 4.29, 15.99], [-5.63, 7.15, 17.0], [0.05, 0.04, 18.22], [-0.12, 2.83, 18.22], [1.94, 4.09, 19.17], [0.0, 7.11, 7.41], [1.87, 5.69, 8.49], [1.87, 8.53, 8.49], [-3.74, 4.26, 9.57], [1.87, 7.11, 10.65], [0.0, 5.69, 11.72], [0.0, 8.53, 11.72], [1.87, 9.95, 12.8], [0.0, 7.11, 13.88], [1.85, 5.7, 14.97], [1.85, 8.53, 14.95], [-3.73, 4.22, 15.97], [1.86, 7.17, 17.13], [0.12, 5.72, 18.31], [-0.08, 8.51, 18.2], [1.89, 9.88, 19.12], [3.74, 7.11, 7.41], [5.6, 5.69, 8.49], [-1.87, 2.84, 8.49], [0.0, 4.26, 9.57], [-1.87, 1.42, 10.65], [3.74, 5.69, 11.72], [-3.74, 2.84, 11.72], [-1.87, 4.26, 12.8], [3.74, 7.11, 13.88], [5.61, 5.69, 14.96], [-1.85, 2.83, 14.96], [-0.0, 4.28, 16.05], [-1.9, 1.4, 17.14], [3.64, 5.74, 18.18], [-3.7, 2.85, 18.18], [-1.9, 4.41, 19.22], [-5.18, 4.79, 32.84], [-7.4, 5.73, 32.68], [-0.31, 9.04, 32.43], [1.89, 8.18, 31.01], [-0.24, 1.5, 30.64], [-6.26, 5.25, 30.35], [-0.21, 9.11, 29.0], [1.22, 7.14, 28.7], [6.54, 6.15, 28.43], [-6.28, 5.25, 27.05], [0.91, 8.53, 26.75], [-1.38, 9.4, 26.46], [6.58, 6.14, 25.14], [0.54, 9.85, 24.84], [0.27, 7.43, 24.51], [-1.37, 9.39, 23.25], [0.23, 11.23, 22.94], [1.63, 9.04, 22.65], [0.14, 7.3, 20.8], [-0.04, 1.19, 20.79], [-0.01, 10.05, 20.8], [-1.45, 1.94, 32.84], [-3.66, 2.89, 32.68], [3.43, 6.2, 32.43], [5.62, 5.34, 31.01], [-3.98, 4.34, 30.64], [-2.53, 2.41, 30.35], [3.52, 6.27, 29.0], [4.96, 4.3, 28.7], [2.81, 8.99, 28.43], [-2.54, 2.41, 27.05], [4.65, 5.68, 26.75], [2.36, 6.56, 26.46], [2.86, 8.99, 25.14], [4.29, 7.03, 24.81], [3.99, 4.62, 24.54], [2.42, 6.52, 23.19], [-3.46, 2.73, 22.87], [5.48, 6.43, 22.57], [3.96, 4.66, 21.34], [-3.88, 4.05, 20.88], [3.54, 7.23, 20.64], [0.42, 6.21, 32.84], [-1.8, 7.15, 32.68], [-2.17, 4.78, 32.43], [0.02, 3.92, 31.01], [-2.11, 8.61, 30.64], [-0.66, 6.67, 30.35], [-2.08, 4.85, 29.0], [-0.65, 2.88, 28.7], [-2.8, 7.57, 28.43], [-0.68, 6.67, 27.05], [-0.95, 4.26, 26.75], [-3.25, 5.14, 26.46], [-2.76, 7.56, 25.11], [-1.34, 5.61, 24.79], [-1.55, 3.17, 24.48], [-3.12, 5.11, 23.13], [-1.57, 6.99, 22.75], [-0.13, 5.04, 22.59], [-1.48, 3.12, 21.32], [-1.98, 8.53, 20.91], [-2.91, 6.39, 20.51], [4.16, 3.36, 32.84], [1.94, 4.31, 32.68], [1.56, 1.93, 32.43], [-3.72, 6.76, 31.01], [1.63, 5.76, 30.64], [3.08, 3.83, 30.35], [1.65, 2.01, 29.0], [-4.38, 5.72, 28.7], [0.94, 4.73, 28.43], [3.06, 3.83, 27.05], [-4.69, 7.1, 26.75], [0.49, 2.3, 26.46], [0.95, 4.71, 25.13], [2.39, 2.75, 24.83], [-5.28, 6.0, 24.5], [0.56, 2.3, 23.06], [2.12, 4.16, 22.93], [-3.85, 7.98, 22.64], [-5.28, 5.91, 21.72], [1.72, 5.56, 20.95], [2.03, 1.65, 19.6]], "largest_force_eV_per_A": 0.069}, "notes_on_the_results": {"warnings": ["The joined cell has rearranged, moving an atom of Al in CuAl₂ by 1.9 Å, and another search could end elsewhere.", "The crystals have begun to react or mix, and the values include that. These atoms have lost at least half of their shortest bonds to their own crystal, and are bonded to the other: 1 Al of CuAl₂ (from Cu to As)."]}, "run_times": ["structure search with the learned potential PET-MAD and D3 (148 atoms): 299 s on 16 vCPUs (AMD EPYC).", "r²SCAN+rVV10 relaxation of a slab in our DFT code, 3 runs (64 to 148 atoms): 127 to 1,175 s each on 16 vCPUs (AMD EPYC, Intel Xeon).", "r²SCAN+rVV10 single point of a slab in our DFT code (148 atoms): 365 s on 60 vCPUs (AMD EPYC).", "r²SCAN+rVV10 single point of a slab in our DFT code, 2 runs (64 to 84 atoms): 87 to 108 s each on 16 vCPUs (AMD EPYC, Intel Xeon)."]}